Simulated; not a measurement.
{"formula": "BiGaTeO6", "space_group": "P-31c", "property": "dielectric response", "method": {"name": "r²SCAN perturbation theory, at 0 K", "program": "dft", "known_error": "In our tests of r²SCAN on salts of Pb or Bi, without spin–orbit coupling, the static permittivity was typically 17% from the measured one and up to 68% (12 crystals), and no electronic permittivity under 10 was compared with a measurement."}, "notes": ["The indices and the reflectance, at normal incidence, hold well below the gap and above the vibrations, and the polarisability is by Clausius and Mossotti's relation. A single permittivity is a mean over directions, and the single index and the reflectance follow from the mean electronic permittivity. The principal indices are listed lowest first, and the birefringence is their spread.", "Tensors have x along a and y in the plane of a and b, and a Born tensor is that of the atom at its site's listed position, with a row for each direction of the field.", "The listed frequencies are harmonic, at Γ and transverse, with each degenerate set given once. Stability away from Γ wasn't calculated.", "The remaining notes are on the crystal's structure and ground state.", "With spin–orbit coupling a gap in r²SCAN is usually too narrow, so it needn't be nearer the real one than the gap without."], "caution": "Some of these results are doubtful; see the notes after them.", "structure": {"cell": {"a": 5.164, "c": 10.015}, "sites": [["Bi", "2b", 0, 0, 0], ["Ga", "2c", "1/3", "2/3", 0.25], ["Te", "2d", "2/3", "1/3", 0.25], ["O", "12i", 0.0075, 0.3743, 0.6427]], "relaxed_in": "r²SCAN", "starting_structure": "a calculated one from the Alexandria database"}, "values": {"static_permittivity": 24.4, "electronic_permittivity": 4.66, "ionic_permittivity": 19.7, "refractive_index": 2.16, "principal_refractive_indices": [2.154, 2.154, 2.166], "birefringence": 0.012, "reflectance_below_the_gap": 0.134, "electronic_polarisability_Å3_per_formula_unit": 15.2, "static_permittivity_tensor": [[22.0, 0, 0], [0, 22.0, 0], [0, 0, 29.1]], "electronic_permittivity_tensor": [[4.64, 0, 0], [0, 4.64, 0], [0, 0, 4.69]], "born_charges_e": [{"site": "Bi", "mean": 5.13, "tensor": [[4.8, -0.26, 0], [0.26, 4.8, 0], [0, 0, 5.81]]}, {"site": "Ga", "mean": 3.3, "tensor": [[3.58, 0, 0], [0, 3.58, 0], [0, 0, 2.74]]}, {"site": "Te", "mean": 5.46, "tensor": [[5.58, 0, 0], [0, 5.58, 0], [0, 0, 5.22]]}, {"site": "O", "mean": -2.32, "tensor": [[-2.02, 0.11, 0.47], [-0.05, -2.64, -1.19], [0.34, -1.11, -2.29]]}], "infrared_active_frequencies_cm-1": [76, 101, 105, 159, 201, 240, 284, 311, 374, 442, 497, 538, 607, 635], "permittivity_that_each_adds": [0.01, 6.95, 5.99, 0.0, 0.0, 0.8, 0.93, 0.28, 2.06, 1.1, 1.12, 0.01, 0.25, 0.21], "other_optical_frequencies_cm-1": [97, 130, 149, 153, 234, 298, 302, 320, 326, 346, 423, 512, 530, 594, 596, 598, 676, 698, 706, 721], "highest_polar_longitudinal_frequency_cm-1": 715}, "ground_state": {"method": "r²SCAN", "program": "dft", "energy_above_hull_meV_per_atom": 0, "magnetic_order": "none"}, "notes_on_the_results": {"notes": ["The k-mesh may be coarse for the vibrations. It wasn't refined further, since a small error in their forces would change the static permittivity by under 4%.", "Of the 19.7 that the ions add to the mean permittivity, 6.95 comes from the vibration at 101 cm⁻¹ (kinetic energy 58% Bi, 16% Te, 16% O and 10% Ga), 5.99 from that at 105 cm⁻¹ (55% Bi, 28% O and 13% Te) and 2.06 from that at 374 cm⁻¹ (79% O and 21% Te). The polar vibrations' mean frequency, weighted by what each adds and taken over inverse squares, is 124 cm⁻¹.", "The lowest optical vibration's kinetic energy is 99% Bi, and the highest one's 83% O and 15% Te.", "The structure's symmetry forbids piezoelectricity.", "The remaining notes are on the crystal's structure and ground state.", "Without spin–orbit coupling, a wide gap in r²SCAN of an oxide of Bi is typically within about 10% of the measured edge of absorption."]}, "run_times": {"this_property": ["r²SCAN DFPT Γ-point phonons, permittivity and Born charges with their ground state (18 atoms, 48 k-points, further k-points of its own for the field's response): 68 s on 16 vCPUs (Intel Xeon)."]}}